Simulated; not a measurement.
{"formula": "VAuZn", "space_group": "Cmcm", "property": "Mössbauer parameters", "of": {"nucleus": "197Au"}, "method": {"name": "r²SCAN", "program": "dft", "known_error": "Those of linear gold(I) were 11 to 38% too small, and those of square-planar gold(III) up to 1.9 mm/s off, most of all where the measured one is near zero. These runs use the DFT code's usual PAW data, as the ground state did."}, "notes": ["The hyperfine field rests on the calculated magnetic order, leaves out its orbital and dipolar parts, which can be as large, and isn't given as a value. It has hardly been tested at this nucleus, and may be several times off.", "Spin–orbit coupling is left out, which can move the gradients at and beside Au. In our tests it moved some heavy elements' by next to nothing, and Bi's in Bi₂Se₃ by over half.", "The gradients are those of the magnetic state, whose order, uneven filling of the orbitals or slight distortion can give a site a gradient or an asymmetry that the structure's symmetry forbids.", "The line was fitted to shifts from −1.47 to +2.45 mm/s, so one outside that range may be further off.", "The remaining notes are on the crystal's structure and ground state.", "r²SCAN's large moments on V made several metals' volumes over 5% too large in our tests."], "caution": "The crystal's structure or ground state is in some doubt; see the notes after the results.", "structure": {"cell": {"a": 3.672, "b": 12.597, "c": 3.917}, "sites": [["V", "4c", 0, 0.2477, 0.25], ["Au", "4c", 0, 0.9144, 0.25], ["Zn", "4c", 0, 0.5862, 0.25]], "relaxed_in": "r²SCAN", "starting_structure": "a calculated one from the Alexandria database"}, "values": {"sites": {"Au": {"isomer_shift_mm_per_s": null, "quadrupole_splitting_mm_per_s": -1.8, "Vzz_1e21_V_per_m2": -16.0, "asymmetry": 0.6, "Vzz_axis": "along b", "contact_hyperfine_field_T": null}}}, "ground_state": {"method": "r²SCAN", "program": "dft", "energy_above_hull_meV_per_atom": 0, "magnetic_order": "antiferromagnetic"}, "notes_on_the_results": {"notes": ["The parameters are for atoms at rest. Velocities are for the γ ray of 77.3 keV. The splitting has the sign of eQVzz, for the ground level's tabulated quadrupole moment Q of +547 mb (Stone, IAEA, INDC(NDS)-0833, 2021).", "At Au the isomer shift comes out as +3.45 mm/s.", "At Au the calculation gives a contact hyperfine field of size 11.6 T.", "By Löwdin's projections in the DFT code, Au's d orbitals hold 9.69 electrons, and dxy + dx²−y² − (dxz + dyz)/2 − dz² is +0.02, with z along the axis of Vzz. These counts move charge from anions to cations, so they compare only between sites with like neighbours, and to about 0.03 electron. A positive imbalance makes Vzz more positive, but uneven p orbitals, which aren't counted, often outweigh it.", "The isomer shift is against a source in Pt, from the density at the nucleus by a straight line that is fitted to the measured shifts of 12 sites. It misses those by nearly a fifth of their range, so the shift isn't given as a value.", "The remaining notes are on the crystal's structure and ground state.", "Only some starts reach its moments, and DFT often gives such a metal moments that the real one lacks, so this one's may not be real."]}, "run_times": {"this_property": ["r²SCAN single point with electric field gradients (12 atoms, 1,040 k-points, spin-polarised): 2.0 min on 16 vCPUs (Intel Xeon).", "r²SCAN single point with electric field gradients on a coarser k-mesh as a check (12 atoms, 480 k-points, spin-polarised): 2.3 min on 4 vCPUs (Intel Xeon).", "r²SCAN single point (12 atoms, 480 k-points, spin-polarised): 58 s on 16 vCPUs (AMD EPYC).", "Together these used 57 vCPU-minutes."]}}